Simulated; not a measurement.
{"film": "amorphous InGaZnO₄ of low density (4.75 g/cm³)", "defect": "an oxygen vacancy", "series": "Oxygen vacancies in amorphous InGaZnO₄ of low density (4.75 g/cm³), from site to site", "method": "Plane-wave PAW DFT in our DFT code, at the one k-point (¼, ¼, ¼) and at the film's own fixed lattice. r²SCAN found the structures, with the middle of a smooth cutoff at 330 eV in the searches and then at 540 eV. HSE06, DD-PBE0 and HISS are single points at those structures, at 510 eV. DD-PBE0 has 1/ε∞ = 0.337 of exact exchange, by the film's calculated ε∞, and HISS is a double range-separated hybrid. An even number of electrons was relaxed without spin, and then tested for a lower magnetic state in r²SCAN, but in the hybrids only at saddles with a narrow gap. \"HSE06, relaxed\" is no single point, but has each structure converged again in HSE06. At each charge DFT relaxed starting structures about the site, and for a full shell that stayed there a learned potential proposed more. The lowest form at the site was taken, which needn't be the lowest in the cell. Where hops were searched, it then settled, step by step, into any lower minimum that it reaches with its electrons kept, either over less than 0.2 eV or, if that minimum is no hop away, by a way no higher than its lowest hop. Values are for the settled form unless they say otherwise. A vacancy lies at that O site of the perfect film which is left over when all O are matched to those by the least movement, so it can move while trapped electrons stay on some of the same metals. An ionised one often settles at another site, and its main level then includes that move. Annealing, which wasn't done, would let an ionised one find lower sites and the glass close up further about it, and so raise its levels. A formation energy has the Fermi level at the conduction edge, counts O from ½O₂ and H from ½H₂ at rest, and has Kumagai and Oba's correction for a charge's images. A level (q/q′) is the Fermi level at which those charges tie. Levels are counted from the same method's conduction edge in the perfect cell, with its atoms at rest, so a negative one is in the gap and a positive one in the band. That edge is at Γ, from a 2×2×2 mesh. Electrons that spread over more than a quarter of the atoms are the band's, and give no value. Atoms' shares and charges, lengths and harmonic wavenumbers are r²SCAN's. A free energy adds the ideal gas and three modes for each atom that comes or goes, and no other change in the film's vibrations or edges. To see whether the glass itself had relaxed, each full shell's form was undone, with any missing O put back in the best of up to 25 holes. A form one hop away wasn't, and may include such a gain. It's the end of one of the lowest few hops, and others may end lower. In, Ga and Zn count as bonded to O within 2.65, 2.35 and 2.5 Å, and to H within 2.45, 2.2 and 2.25. A bond to O is broken or made if it passes that by 0.15 Å on both sides. Coordinates are in Å from the O, the vacant site, the H or the middle of two H.", "film's_making": "The film is modelled by 8 cubic, periodic and stoichiometric cells of 168 atoms, with no surface and no hydrogen of their own. A learned potential cooled each from a melt, at 10 K/ps from 1,900 to 700 K, in a swollen box that it then released, which left it less dense, with wider voids. r²SCAN relaxed the cells to zero pressure, though a cube keeps a shear stress of about 1 GPa, and aged them: it put a vacancy (neutral, and +2) or a proton at each O, or a hydride beside each metal atom, relaxed, undid that and relaxed again, and kept any form that was over 0.04 eV lower with no O–O or metal–metal bond. A wider search can still find lower ones. A sputtered or ALD film isn't made so, and its structure may differ.", "known_errors": "At 34 sites r²SCAN's search was repeated with twice the effort and another seed. Of their 60 forms, 49 kept their energy within 0.05 eV. Seven came out lower, by up to 0.4 eV (about 30% of r²SCAN's gap), and four higher, by up to 0.75. Forms in five compositions were relaxed again in cells eight times as large, in r²SCAN at the lower cutoff and with no new search. Some bare vacancies then gave their electrons to the band, and fell by 0.4 to 1.5 eV (30% of r²SCAN's gap or more), so the small cell can hold forms that a film wouldn't. They were all three neutral ones whose filled level lay within 0.3 eV of the conduction edge, three of 13 from there to 0.7, and seven of nine at +1 within 0.6, but none of 13 deeper forms. With electrons kept at the defect, 39 levels moved by 0.05 eV (root mean square; 4% of that gap), and 81 formation energies by 0.06, but 20 others, in which more than five atoms move over 0.5 Å, by 0.18 (15%). At the same structures, 16 r²SCAN levels differed in VASP by 0.04 eV, and 40 formation energies by 0.07 (root mean squares; 3 and 5% of the gap). From each method's conduction edge, 29 levels lay on average 0.57 eV higher in r²SCAN than in the RPA with G₀W₀'s edge, and 0.40 higher in HSE06 (19 and 14% of G₀W₀'s gap). DD-PBE0's and HISS's differed from the RPA's by 2 and 5% of it (root mean squares), though their gaps are 17% wider. Where the ionised vacancy barely stays at its site, how far it settles depends on the search. ", "lab_check": "We found no measured thermodynamic level or formation energy of this defect in an amorphous film, so those and their trends with composition are unchecked. In crystalline ZnO, each method makes the vacancy deep, with no stable +1 charge, as is observed. Its filled level's depth there was 32% (1.0 eV) less than its absorption peak's energy in HSE06, which misses our bar of 0.8 eV, and 9 to 11% less in DD-PBE0 and HISS. With no bar set, 53 neutral vacancies' filled levels in amorphous InGaZnO₄ were compared with the mean optical depths of states in two sorts of transistor, which were put down to vacancies only by comparison with DFT. On average HSE06's were 17 and 31% too shallow, DD-PBE0's 36 and 13% too deep, and HISS's within 15%. HSE06's gap of amorphous InGaZnO₄ is 21% under measured ones, and DD-PBE0's and HISS's are 8 to 9% over.", "cell": {"atoms": "In24 Ga24 Zn24 O96", "side_Å": 13.98, "film's_density_g/cm³": 4.75}, "site": "cell 8, site 99 (In2GaZn), an O that was chosen at random, apart from its cell's others, but its defect then led to a lower form of the cell, in which it needn't be a typical one", "that_O_in_the_perfect_film": {"its_metals_(and_how_many_O_each_has)": "Ga at 1.88 Å (4 O), In at 2.13 Å (6 O), In at 2.24 Å (6 O), Zn at 2.25 Å (5 O)", "Bader_charge_e": -1.31, "electron's_potential_energy_over_the_mean_at_O_eV": 0.08, "atoms_within_3.5_Å_xyz": "O 0.00 0.00 0.00; Ga -1.64 0.46 0.79; In 1.07 1.65 0.81; In 1.52 -1.29 -1.02; Zn -0.95 -0.30 -2.02; O -1.19 2.25 1.08; O -0.48 -2.16 -1.68; O -2.73 -0.04 -0.64; O 2.85 0.22 -0.06; O 1.09 0.02 -2.71; O 0.55 2.86 -0.94; O -2.16 -0.40 2.32; O 0.80 1.30 2.86; O 2.13 -2.46 0.56; Zn 1.30 1.97 -2.48"}, "cell's_gap_eV": {"r²SCAN": 1.48, "HSE06": 2.61, "DD-PBE0": 4.15, "HISS": 3.48, "HSE06, relaxed": 2.68}, "calculated_static_permittivity_in_the_correction": 8.0, "charges": [{"charge": "+2", "starting_structures": "24", "film's_change": {"furthest_move": "O by 1.85 Å", "move_over_0.5_Å": "7 O, 2 Zn, 2 In and 3 Ga", "bonds_broken": "2 In–O and 1 Zn–O", "bonds_made": "1 In–O, 1 Ga–O and 1 Zn–O"}, "atoms_within_3.5_Å_xyz": "O -1.04 1.59 0.87; Ga -1.95 -0.01 0.82; O -1.04 -1.65 0.87; In 1.17 1.59 0.90; O -0.29 -1.84 -1.91; In 1.88 -1.30 -1.41; O 2.69 0.25 -0.08; O 0.59 2.49 -0.95; O -2.82 -0.15 -0.77; Zn -0.71 -0.28 -2.83; Ga -1.21 -2.78 -0.55; O 2.00 -2.39 0.37; O 1.28 0.06 -2.90; Ga -1.11 2.97 -0.37; O 0.81 1.34 2.91", "formation_energy_eV": {"r²SCAN": 4.37, "HSE06": 4.64, "DD-PBE0": 5.94, "HISS": 5.52, "HSE06, relaxed": 4.7}, "of_which_the_images'_correction_in_r²SCAN_eV": 0.6}, {"charge": "+1", "starting_structures": "4, of which 1 gave electrons to the conduction band", "trapped_electrons": {"of_the_highest_filled_level": "In with 5 O has 17% (and gains 0.29 e), Ga with 3 O has 17% (and gains 0.30 e)", "closest_of_those_metals": "In–Ga at 3.02 Å, against 2.96 in the perfect film"}, "film's_change": {"furthest_move": "Zn by 0.54 Å", "move_over_0.5_Å": "1 Zn", "bonds_made": "1 Zn–O"}, "trapped_electrons'_Kohn–Sham_level_eV": {"r²SCAN": -0.75, "HSE06": -1.21, "DD-PBE0": -2.45, "HISS": -1.63, "HSE06, relaxed": -1.29}, "formation_energy_eV": {"r²SCAN": 4.35, "HSE06": 4.39, "DD-PBE0": 5.15, "HISS": 5.08, "HSE06, relaxed": 4.43}, "of_which_the_images'_correction_in_r²SCAN_eV": 0.16}, {"charge": "0", "starting_structures": "32", "trapped_electrons": {"of_the_highest_filled_level": "Zn with 3 O has 22% (and gains 0.45 e), In with 3 O has 22% (and gains 0.70 e)", "closest_of_those_metals": "Zn–In at 2.54 Å, against 3.45 in the perfect film"}, "film's_change": {"furthest_move": "O by 1.62 Å", "move_over_0.5_Å": "2 O, 1 In and 2 Zn", "bonds_broken": "1 In–O and 1 Zn–O", "bonds_made": "1 Ga–O and 1 Zn–O"}, "atoms_within_3.5_Å_xyz": "O 0.21 0.31 1.72; Ga -1.61 0.49 1.02; O -2.32 -0.09 -0.65; Zn -0.92 -0.46 -2.27; O 0.30 2.52 -0.72; In 1.84 -1.38 -1.30; O -0.28 -2.13 -1.56; In 0.96 2.35 1.34; O 1.10 -0.02 -2.77; O 3.02 0.05 -0.32; O -1.71 2.30 1.20; Zn 1.20 1.93 -2.35; O 2.12 -2.48 0.46; O -2.51 -0.55 2.27", "trapped_electrons'_Kohn–Sham_level_eV": {"r²SCAN": -0.91, "HSE06": -1.53, "DD-PBE0": -2.82, "HISS": -2.03, "HSE06, relaxed": -1.59}, "formation_energy_eV": {"r²SCAN": 3.96, "HSE06": 3.65, "DD-PBE0": 3.78, "HISS": 3.99, "HSE06, relaxed": 3.64}}], "level_(+2/0)_from_the_conduction_edge_eV": {"r²SCAN": -0.21, "HSE06": -0.5, "DD-PBE0": -1.08, "HISS": -0.77, "HSE06, relaxed": -0.53}, "stable_charge_at_the_conduction_edge,_before_any_hop": {"r²SCAN": "0", "HSE06": "0", "DD-PBE0": "0", "HISS": "0", "HSE06, relaxed": "0"}, "those_methods_agree_on_it": true, "levels_with_every_charge_at_the_chosen_site_eV": {"(+2/+1)": {"r²SCAN": -0.02, "HSE06": -0.24, "DD-PBE0": -0.79, "HISS": -0.44, "HSE06, relaxed": -0.27}, "(+1/0)": {"r²SCAN": -0.39, "HSE06": -0.75, "DD-PBE0": -1.37, "HISS": -1.1, "HSE06, relaxed": -0.78}}, "correlation_energy_U_there,_the_second_electron's_level_less_the_first's_eV": {"r²SCAN": -0.37, "HSE06": -0.5, "DD-PBE0": -0.58, "HISS": -0.66, "HSE06, relaxed": -0.51}, "notes": ["Adding this defect and undoing it lowered the cell by 0.30 eV in r²SCAN, so the search began again from the lower cell, in which the chosen O may have moved, and all values are counted from that.", "At charge +2, the film doesn't go back once the defect is undone, but in r²SCAN stays 1.26 eV over where it began.", "At charge +1, the program warns of unconfirmed_state in relaxed HSE06."], "note_on_the_runs": "A run of rough relaxations has up to four, with the time of all and the steps of the longest.", "run_times": ["rough r²SCAN relaxations of a search, in our DFT code, 97 runs (167 to 168 atoms): 61 to 1,138 s each on 8 vCPUs (AMD EPYC, Intel Xeon).", "relaxations with a learned potential, and not DFT, 6 runs (167 atoms): 5 to 12 s each on one shared H100.", "r²SCAN relaxation and single point, in our DFT code, 8 runs (167 to 168 atoms): 246 to 530 s each on 8 vCPUs (AMD EPYC, Intel Xeon).", "single points in HSE06, DD-PBE0, HISS, with the search for lower states, in our DFT code, 3 runs (167 to 168 atoms): 42 to 58 s each on one H200.", "HSE06 relaxation and single point, in our DFT code, 3 runs (167 to 168 atoms): 28 to 34 s each on one H200.", "rough r²SCAN relaxations of a search, in our DFT code, 2 runs (167 atoms): 268 to 728 s each on 4 vCPUs (AMD EPYC, Intel Xeon).", "single points in HSE06, DD-PBE0, HISS, with the search for lower states, in our DFT code (167 atoms): 190 s on one H100.", "HSE06 relaxation and single point, in our DFT code (167 atoms): 86 s on one H100.", "the molecule O₂ in each method, in our DFT code (2 atoms): 75 s on one H200.", "r²SCAN force constants by finite differences, in our DFT code (168 atoms): 223 s on 8 vCPUs (AMD EPYC).", "single points in r²SCAN, HSE06, DD-PBE0, HISS, with the search for lower states, in our DFT code (168 atoms): 142 s on one H200.", "single points in HSE06, with the search for lower states, in our DFT code (168 atoms): 44 s on one H200."]}